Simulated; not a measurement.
{"formula": "NaRe2O2Cl6", "space_group": "Immm", "property": "relaxed structure and formation energy", "method": {"name": "r²SCAN+rVV10", "program": "dft", "known_error": "On layered crystals in our tests, it missed measured formation enthalpies by 0.08 eV per atom and volumes by 1.9% on average. Its competing phases and elements may have used any of our builds. Put on one zero, their energies agreed within 0.13 meV per atom in nine of ten, but about one magnetic run in fifty ended in another state."}, "notes": ["A learned potential took the relaxation's first steps, and DFT finished it. No distortion of lower symmetry was looked for, except any that an order of spins or orbitals brings, so the crystal may be unstable against one.", "The values with spin–orbit coupling rest on a further run, with no atom moved. All the others leave it out.", "The hull is built from a list of measured and predicted phases of these elements, in the same method. Most of those were relaxed by a learned potential and then loosely by DFT, which in a few left the potential's cell as it was.", "In our tests the cohesive energies of 22 transition metals missed by 0.4 eV per atom on average, and a compound carries its elements' errors in proportion.", "The states at the Fermi level are averaged over about 0.1 eV.", "A label such as Cl1 counts that element's sites, in the structure's order.", "The formation energy is relative to bcc Na, hcp Re, O₂ molecules and Cl₂ molecules.", "Our list of phases has no other structure of this formula, so none was compared."], "values": {"formation_energy_eV_per_atom": -1.362, "energy_above_hull_meV_per_atom": 3, "cohesive_energy_eV_per_atom": 4.15, "band_gap_eV": 0.0, "states_at_fermi_level_per_eV_per_atom": 0.2, "unenhanced_sommerfeld_coefficient_mJ_per_K2_per_mol_of_atoms": 0.47, "density_g_per_cm3": 4.9, "volume_Å3_per_atom": 19.74, "magnetic_order": "none", "formation_energy_with_spin_orbit_eV_per_atom": -1.353, "band_gap_with_spin_orbit_eV": 0.0, "states_at_fermi_level_with_spin_orbit_per_eV_per_atom": 0.23, "dimensions_of_bonding": 2, "is_polar": false, "nearest_neighbours_Å": {"Re–O": 1.85, "Re–Cl": 2.37, "Na–Cl": 2.97}, "neighbours": {"Na": "8 Cl at 2.97 Å [NaCl₈ cube]", "Re": "2 O at 1.85 Å (180° apart), 4 Cl at 2.37 Å and 1 Re at 2.79 Å [ReO₂Cl₄ octahedron, angles 84 to 108°]", "O": "2 Re at 1.85 Å (180° apart)", "Cl1": "2 Re at 2.37 Å (72° apart)", "Cl2": "1 Re at 2.37 Å and 2 Na at 2.97 Å"}, "shortest_distances_of_other_pairs_Å": {"Na–Na": 3.71, "Na–Re": 3.93}, "lowest_mixture_of_other_formulas": [{"formula": "ReOCl3", "space_group": "P4_2/mnm", "share_of_atoms": 0.455, "formation_energy_eV_per_atom": -1.146, "structure_is_from": "our own calculations"}, {"formula": "Na2ReCl6", "space_group": "P2_1/c", "share_of_atoms": 0.409, "formation_energy_eV_per_atom": -1.499, "structure_is_from": "Alexandria"}, {"formula": "ReO2", "space_group": "Pbcn", "share_of_atoms": 0.136, "formation_energy_eV_per_atom": -1.69, "structure_is_from": "the Materials Project"}], "energy_above_that_mixture_meV_per_atom": 3}, "structure": {"cell": {"a": 3.709, "b": 9.716, "c": 12.05}, "sites": [["Na", "2a", 0, 0, 0], ["Re", "4h", 0, 0.1437, 0.5], ["O", "4g", 0, 0.3565, 0], ["Cl", "4i", 0, 0, 0.3407], ["Cl", "8l", 0, 0.3258, 0.3687]], "relaxed_in": "r²SCAN+rVV10", "before_relaxation": {"source": "a calculated one from the Open Quantum Materials Database", "space_group": "Immm", "cell": {"a": 3.759, "b": 9.839, "c": 12.824}, "sites": [["Na", "2a", 0, 0, 0], ["Re", "4h", 0, 0.1438, 0.5], ["O", "4g", 0, 0.3568, 0], ["Cl", "4i", 0, 0, 0.35], ["Cl", "8l", 0, 0.3239, 0.3758]]}}, "notes_on_the_results": {"notes": ["Through its 8 Cl, Na shares faces with 2 Na, and edges with 4 Re. Through its 2 O and 4 Cl, Re shares edges with 2 Na and 1 Re, and corners with 2 Re (Re–O–Re 180°).", "The strongest bonds, judged by their lengths, form layers, and the shortest contact between those is Cl–Cl at 3.56 Å.", "The relaxed crystal is itself among the listed phases, one from OQMD.", "No lower state came from starting with parallel or opposed spins."]}, "run_times": {"relaxation_and_ground_state": ["The learned potential PET-MAD, first guess at the structure, which DFT may not use (11 atoms): 16 s on 4 vCPUs (AMD EPYC).", "r²SCAN+rVV10 single point, 7 runs (11 atoms): from 8 s (81 k-points, light settings) to 35 s (81 k-points, spin-polarised, light settings) on 4 vCPUs (Intel Xeon), summing to 94 s.", "r²SCAN+rVV10 single point, 4 runs (22 atoms, 48 k-points, spin-polarised, light settings): 6 to 14 s each on 16 vCPUs, summing to 45 s.", "r²SCAN+rVV10 relaxation, 2 runs (11 atoms): 15 s (160 k-points, 8 steps) and 16 s (432 k-points, 6 steps) on 16 vCPUs (Intel Xeon).", "r²SCAN+rVV10 single point with band energies (11 atoms, 192 k-points, bands at 204 k-points): 13 s on 16 vCPUs (Intel Xeon).", "r²SCAN+rVV10 single point with density of states (11 atoms, 81 k-points, 648-point k-mesh for the density of states): 10 s on 16 vCPUs (Intel Xeon).", "r²SCAN+rVV10+SOC single point with density of states (11 atoms, 81 k-points, 648-point k-mesh for the density of states): 35 s on 16 vCPUs (Intel Xeon).", "Together these used 43 vCPU-minutes."]}}